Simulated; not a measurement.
{"formula": "Hf2In4Ga", "space_group": "P4/mbm", "property": "relaxed structure and formation energy", "method": {"name": "r²SCAN", "program": "dft", "known_error": "On alloys and other crystals with few anions or none in our tests, it missed measured formation enthalpies by 0.05 eV per atom and volumes by 1.5% on average. Its competing phases and elements may have used any of our builds. Put on one zero, their energies agreed within 0.13 meV per atom in nine of ten, but about one magnetic run in fifty ended in another state."}, "notes": ["A learned potential took the relaxation's first steps, and DFT finished it. No distortion of lower symmetry was looked for, except any that an order of spins or orbitals brings, so the crystal may be unstable against one.", "The values with spin–orbit coupling rest on a further run, with no atom moved. All the others leave it out.", "The hull is built from a list of measured and predicted phases of these elements, in the same method. Most of those were relaxed by a learned potential and then loosely by DFT, which in a few left the potential's cell as it was.", "In our tests the cohesive energies of 22 transition metals missed by 0.4 eV per atom on average, and a compound carries its elements' errors in proportion.", "The states at the Fermi level are averaged over about 0.1 eV.", "The formation energy is relative to hcp Hf, tetragonal In and α-Ga.", "Our list of phases has no other structure of this formula, so none was compared."], "values": {"formation_energy_eV_per_atom": -0.288, "energy_above_hull_meV_per_atom": 13, "cohesive_energy_eV_per_atom": 3.88, "band_gap_eV": 0.0, "states_at_fermi_level_per_eV_per_atom": 0.39, "unenhanced_sommerfeld_coefficient_mJ_per_K2_per_mol_of_atoms": 0.92, "density_g_per_cm3": 9.46, "volume_Å3_per_atom": 22.22, "magnetic_order": "none", "formation_energy_with_spin_orbit_eV_per_atom": -0.291, "band_gap_with_spin_orbit_eV": 0.0, "states_at_fermi_level_with_spin_orbit_per_eV_per_atom": 0.4, "dimensions_of_bonding": 3, "is_polar": false, "nearest_neighbours_Å": {"Hf–Ga": 2.86, "In–Ga": 3.01}, "neighbours": {"Hf": "2 Ga at 2.86 Å, 2 Hf at 3.03 Å and 8 In at 3.09 Å", "In": "1 Ga at 3.01 Å, 5 In (2 at 3.03, 2 at 3.16 and 1 at 3.18 Å) and 4 Hf at 3.09 Å", "Ga": "4 Hf at 2.86 Å, 4 In at 3.01 Å and 2 Ga at 3.03 Å"}, "lowest_mixture_of_other_formulas": [{"formula": "Hf2In5", "space_group": "P4/mbm", "share_of_atoms": 0.667, "formation_energy_eV_per_atom": -0.251, "structure_is_from": "the Materials Project"}, {"formula": "Hf2Ga3", "space_group": "Fdd2", "share_of_atoms": 0.238, "formation_energy_eV_per_atom": -0.561, "structure_is_from": "the Materials Project"}, {"formula": "In", "share_of_atoms": 0.095}], "energy_above_that_mixture_meV_per_atom": 13}, "structure": {"cell": {"a": 10.124, "c": 3.035}, "sites": [["Hf", "4g", 0.1694, 0.6694, 0], ["In", "8j", 0.0674, 0.2103, 0.5], ["Ga", "2c", 0, 0.5, 0.5]], "relaxed_in": "r²SCAN", "before_relaxation": {"source": "a calculated one, made by putting other elements into a structure from the Materials Project or the Crystallography Open Database and relaxing it with the learned potential PET-OMat", "space_group": "P4/mbm", "cell": {"a": 10.284, "c": 3.011}, "sites": [["Hf", "4g", 0.1709, 0.6709, 0], ["In", "8j", 0.0671, 0.2111, 0.5], ["Ga", "2c", 0, 0.5, 0.5]]}}, "notes_on_the_results": {"notes": ["No lower state came from starting with parallel or opposed spins."]}, "run_times": {"relaxation_and_ground_state": ["The learned potential PET-MAD, first guess at the structure, which DFT may not use (14 atoms): 16 s on 4 vCPUs (AMD EPYC).", "r²SCAN single point, 7 runs: from 8 s (14 atoms, 108 k-points, light settings) to 47 s (14 atoms, 288 k-points) on 4 vCPUs, summing to 2.6 min.", "r²SCAN single point, 3 runs (spin-polarised, light settings): from 10 s (14 atoms, 108 k-points) to 24 s (28 atoms, 54 k-points) on 16 vCPUs, summing to 45 s.", "r²SCAN relaxation (14 atoms, 126 k-points, 5 steps): 10 s on 16 vCPUs (Intel Xeon).", "r²SCAN single point with band energies (14 atoms, 144 k-points, bands at 102 k-points): 27 s on 16 vCPUs (Intel Xeon Platinum 8175M).", "r²SCAN single point with density of states (14 atoms, 90 k-points, 720-point k-mesh for the density of states): 43 s on 4 vCPUs (Intel Xeon 6975P-C).", "r²SCAN+SOC single point with density of states (14 atoms, 90 k-points, 720-point k-mesh for the density of states): 5 s on one H100 GPU.", "Together these used 36 vCPU-minutes and 5 s of an H100."]}}